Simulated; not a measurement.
{"film": "amorphous In–W oxide (In:W = 5:1)", "defect": "one added H", "series": "Added H atoms in amorphous In–W oxide (In:W = 5:1), from site to site", "method": "Plane-wave PAW DFT in our DFT code, at the one k-point (¼, ¼, ¼) and at the film's own fixed lattice. r²SCAN found the structures, with the middle of a smooth cutoff at 330 eV in the searches and then at 540 eV. HSE06, DD-PBE0 and HISS are single points at those structures, at 510 eV. DD-PBE0 has 1/ε∞ = 0.258 of exact exchange, by the film's calculated ε∞, and HISS is a double range-separated hybrid. An even number of electrons was relaxed without spin, and then tested for a lower magnetic state in r²SCAN, but in the hybrids' single points only at saddles with a narrow gap, and where W has about a fifth or more of r²SCAN's highest filled level. \"HSE06, relaxed\" is no single point, but has each structure converged again in HSE06. At each charge DFT relaxed starting structures about the site, and for a full shell that stayed there a learned potential proposed more. The lowest form at the site was taken, which needn't be the lowest in the cell. Where hops were searched, it then settled, step by step, into any lower minimum that it reaches with its electrons kept, either over less than 0.2 eV or, if that minimum is no hop away, by a way no higher than its lowest hop. Values are for the settled form unless they say otherwise. No search was made for single electrons on one or two W ions, which r²SCAN may not hold. H was searched throughout one sphere, of radius 3.5 Å about an O, so its forms lie at different places. At +1 it's a hydroxyl. At −1 it was searched as H⁻ on metal, and separately as a hydroxyl beside two electrons that metals trap within 4.2 Å of the H, and a level takes the lower of those in each method unless it says otherwise. That second search mostly began by drawing two metals together as the O between them made way, or by making room for a lone pair on any Sn, Sb or Ge. It had no learned potential, hops or settling, so how fast its form arises is unknown, and charge 0 wasn't started from it. A formation energy has the Fermi level at the conduction edge, counts O from ½O₂ and H from ½H₂ at rest, and has Kumagai and Oba's correction for a charge's images. A level (q/q′) is the Fermi level at which those charges tie. Levels are counted from the same method's conduction edge in the perfect cell, with its atoms at rest, so a negative one is in the gap and a positive one in the band. That edge is at Γ, from a 2×2×2 mesh. Electrons that spread over more than a quarter of the atoms are the band's, and give no value. Atoms' shares and charges, lengths and harmonic wavenumbers are r²SCAN's. A free energy adds the ideal gas and three modes for each atom that comes or goes, and no other change in the film's vibrations or edges. To see whether the glass itself had relaxed, each full shell's form was undone, with any missing O put back in the best of up to 25 holes. A form one hop away wasn't, and may include such a gain. It's the end of one of the lowest few hops, and others may end lower. A metal counts as bonded to O and to H within 2.65 and 2.45 Å for In and 2.55 and 2.25 Å for W. A bond to O is broken or made if it passes that by 0.15 Å on both sides. Coordinates are in Å from the O, the vacant site, the H or the middle of two H.", "film's_making": "The film is modelled by 6 cubic and periodic cells of 165 atoms, with no surface and no hydrogen of their own. They're fully oxidised (In at +3, W at +6), so no cation dopes them, and they have no carriers. A learned potential cooled each from a melt, at 30 K/ps from 1,900 to 700 K, at no pressure. Its cations began mixed at random, and cells so small can't show whether they would separate. r²SCAN relaxed the cells to zero pressure, though a cube keeps a shear stress, mostly of 1 to 2 GPa, and aged them: it put a vacancy (neutral, and +2) or a proton at each O, or a hydride beside each metal atom, relaxed, undid that and relaxed again, and kept forms that were over 0.04 eV lower with no O–O or metal–metal bond. A wider search can still find lower ones. A sputtered or ALD film isn't made so, and its structure may differ.", "known_errors": "A random sample of defects was repeated, across some tens of amorphous oxides of In or Sn with various other cations. At the same structures, 34 r²SCAN levels differed in VASP by 0.03 eV, and 70 formation energies by 0.05 (root mean squares; 2 and 4% of the gap). From each method's conduction edge, 136 levels lay on average 0.53 eV higher in r²SCAN than in the RPA with G₀W₀'s edge, and 0.38 higher in HSE06 (20 and 14% of G₀W₀'s gap). DD-PBE0's and HISS's differed from the RPA's by 2 and 4% of it (root mean squares), though their gaps are 19 and 23% wider. None of those was a one-electron level, or that of a hydroxyl's own search. At 16 sites in ten oxides with other cations than In, Ga and Zn, about 50% more starts were added to r²SCAN's search for a hydroxyl at −1. Fourteen kept their energy within 0.05 eV. One came out 0.09 eV higher, and one 0.74 lower, which lowers its level by about a third of r²SCAN's gap. The following tests are of the same methods in amorphous In–Ga–Zn oxides. At 34 sites r²SCAN's search was repeated with twice the effort and another seed. Of their 60 forms, 49 kept their energy within 0.05 eV. Seven came out lower, by up to 0.4 eV (about 30% of r²SCAN's gap), and four higher, by up to 0.75. Forms in five compositions were relaxed again in cells eight times as large, in r²SCAN at the lower cutoff and with no new search. Some bare vacancies then gave their electrons to the band, and fell by 0.4 to 1.5 eV (30% of r²SCAN's gap or more), so the small cell can hold forms that a film wouldn't. They were all three neutral ones whose filled level lay within 0.3 eV of the conduction edge, three of 13 from there to 0.7, and seven of nine at +1 within 0.6, but none of 13 deeper forms. With electrons kept at the defect, 39 levels moved by 0.05 eV (root mean square; 4% of that gap), and 81 formation energies by 0.06, but 20 others, in which more than five atoms move over 0.5 Å, by 0.18 (15%). Those tests were made before the hydroxyl was searched at −1. With about twice the starts its energy stayed within 0.05 eV at 17 of 24 sites, fell at six, by up to 0.3 eV (about 25% of r²SCAN's gap), and rose at one, by 0.4. A site then also starts from the whole cell's other minima, which lowered about one in eight, by a median of 0.3 eV and up to 1.2. Others may be missed by as much. In cells eight times as large, 20 forms with two electrons trapped beside one H were relaxed again too. Five of the nine whose filled level lay over r²SCAN's conduction edge or within 0.3 eV of it gave them to the band, but none of 11 deeper ones. With their electrons kept, their levels moved by 0.05 eV (root mean square; 3% of r²SCAN's gap). With the hydroxyl, 13 r²SCAN levels differed in VASP by 0.02 eV (2% of the gap), and 11 lay on average 0.57 eV over the RPA's, HSE06's 0.36 over, DD-PBE0's 0.04 under and HISS's 0.06 over (19, 12, 1 and 2% of G₀W₀'s gap). The correction for images puts its whole charge at the H, which by a model of two point charges lowers its level by about 0.02 eV.", "lab_check": "Nothing that this method gives for defects in this film has been checked against measurements. Against six measured amorphous oxides with Sn or Mg, HSE06's gaps were on average 31% too narrow, and HISS's and DD-PBE0's 12 and 15% off (root mean squares). What follows is of the same method in oxides of In, Ga and Zn alone. We found no measured thermodynamic level or formation energy of this defect in an amorphous film, so those and their trends with composition are unchecked. r²SCAN and HSE06 make H a shallow donor in crystalline ZnO, In₂O₃ and β-Ga₂O₃, as H or muonium is observed to be, while DD-PBE0 and HISS put its (+1/−1) level 0.3 eV under β-Ga₂O₃'s conduction edge. In dense amorphous InGaZnO₄ each method makes the lowest H⁺ stabler than the lowest H⁻ up to the conduction edge, in all eight cells, and in HSE06 no neutral atom was stable at any of 58 sites, as measured carriers and muons imply. A hydroxyl beside two trapped electrons, which was searched after that check, is stabler than the cell's lowest H⁺ at the edge in one of them in DD-PBE0 and HISS, and in none in r²SCAN or HSE06. With no bar set, H⁻'s filled level there (at the 50 or so sites where it stood out from the valence band) was on average 27% shallower in HSE06 than a measured state that grows with H but may be OH's, and 3 to 6% deeper in HISS and DD-PBE0. Five of hydrogen's harmonic wavenumbers in crystalline ZnO and In₂O₃ were 5.3% from measured ones in r²SCAN (root mean square, with the stretches' anharmonicity taken out), which just misses our bar of 5%. HSE06's gap of amorphous InGaZnO₄ is 21% under measured ones, and DD-PBE0's and HISS's are 8 to 9% over.", "cell": {"atoms": "In50 W10 O105", "side_Å": 13.11, "film's_density_g/cm³": 6.73}, "site": "cell 1, site 114, an O that was chosen at random, apart from its cell's others", "cell's_gap_eV": {"r²SCAN": 1.65, "HSE06": 2.64, "DD-PBE0": 3.43, "HISS": 3.56, "HSE06, relaxed": 2.67}, "calculated_static_permittivity_in_the_correction": 15.1, "charges": [{"charge": "+1", "starting_structures": "57, of which 11 went to another place or bonding", "hydrogen_is": "a hydroxyl", "hydrogen": [{"nearest_O_Å": 0.98, "next_O_Å": 1.72, "between_those_O_Å": 2.61, "nearest_O's_metals": "In at 2.10 Å (6 O), In at 2.12 Å (5 O), In at 2.43 Å (6 O)", "Bader_charge_e": 0.61}], "from_the_chosen_site_Å": 3.14, "film's_change": {"furthest_move": "In by 0.88 Å", "move_over_0.5_Å": "2 In and 2 O", "bonds_broken": "2 In–O", "bonds_made": "2 In–O and 1 W–O"}, "atoms_within_3.5_Å_xyz": "H 0.00 0.00 0.00; O -0.74 -0.63 0.08; O 0.89 1.31 0.67; O 2.05 -1.27 0.50; In -0.08 2.19 -1.18; In 0.02 -2.02 1.47; O -0.38 0.12 -2.53; O -1.92 1.89 -0.22; In -1.43 -1.61 -1.67; In -2.14 0.76 1.50; W 2.64 0.30 1.29; O -1.48 -0.98 2.66; O -0.53 1.59 2.80; O 1.34 -0.88 2.89", "H's_wavenumbers_cm⁻¹": [3412, 1091, 734], "formation_energy_eV": {"r²SCAN": -0.23, "HSE06": 0.05, "DD-PBE0": 0.4, "HISS": 0.48, "HSE06, relaxed": 0.08}, "of_which_the_images'_correction_in_r²SCAN_eV": 0.1, "to_add_for_a_free_energy_eV": {"for its H, against 0.05 bar of H₂": {"100 °C": 0.44}}}, {"charge": "0", "searched_without": "any start from the hydroxyl beside trapped electrons, which with one electron may be a form too, and the lowest", "starting_structures": "2, of which 1 trapped their charge elsewhere in the film and 1 gave electrons to the conduction band", "no_form": "r²SCAN found none here, and the hybrids weren't tried."}, {"charge": "−1", "searched_as": "H⁻ on metal", "starting_structures": "45, of which 12 went to another place or bonding and 8 gave electrons to the conduction band", "hydrogen_is": "H on metal", "hydrogen": [{"nearest_O_Å": 2.413, "its_metals": "In at 1.93 Å (5 O), In at 2.10 Å (4 O), In at 2.17 Å (5 O)", "Bader_charge_e": -0.49}], "from_the_chosen_site_Å": 2.55, "film's_change": {"furthest_move": "O by 0.73 Å", "move_over_0.5_Å": "4 O", "bonds_broken": "3 In–O", "bonds_made": "1 In–O"}, "atoms_within_3.5_Å_xyz": "H 0.00 0.00 0.00; In 0.38 0.61 1.79; In -1.70 0.85 -0.90; In 0.24 -1.37 -1.67; O -2.20 -0.24 0.96; O -0.37 0.44 -2.42; O 1.05 2.38 0.70; O 2.44 -0.03 1.18; O 0.87 -2.68 -0.08; In 2.49 1.38 -0.58; O 2.48 -0.59 -1.49; O -1.88 -1.92 -1.43; O 0.38 -1.18 2.81; O -1.39 1.81 2.40; O -1.61 2.86 -0.48", "H's_wavenumbers_cm⁻¹": [1311, 928, 736], "highest_filled_Kohn–Sham_level_with_over_8%_on_H,_where_near_or_over_the_valence_edge_eV": {"r²SCAN": -1.62, "HSE06": -2.43, "DD-PBE0": -3.21, "HISS": -3.23, "HSE06, relaxed": -2.47}, "formation_energy_eV": {"r²SCAN": 0.9, "HSE06": 0.71, "DD-PBE0": 0.35, "HISS": 0.28, "HSE06, relaxed": 0.67}, "of_which_the_images'_correction_in_r²SCAN_eV": 0.1, "to_add_for_a_free_energy_eV": {"for its H, against 0.05 bar of H₂": {"100 °C": 0.3}}}, {"charge": "−1", "searched_as": "a hydroxyl beside two trapped electrons", "starting_structures": "96, of which 23 went to another place or bonding, 36 gave electrons to the conduction band and 6 trapped their charge elsewhere in the film", "hydrogen_is": "a hydroxyl", "hydrogen": [{"nearest_O_Å": 1.01, "next_O_Å": 1.67, "between_those_O_Å": 2.67, "nearest_O's_metals": "In at 2.17 Å (4 O), In at 2.24 Å (6 O), In at 2.45 Å (7 O)", "Bader_charge_e": 0.62}], "trapped_electrons": {"of_the_highest_filled_level": "In with 4 O has 18% (and gains 0.61 e), In with 4 O has 10% (and gains 0.32 e), In with 4 O has 7% (and gains 0.14 e)", "closest_of_those_metals": "In–In at 2.95 Å, against 3.24 in the perfect film"}, "from_the_chosen_site_Å": 3.45, "film's_change": {"furthest_move": "O by 1.59 Å", "move_over_0.5_Å": "1 O and 1 In", "bonds_broken": "5 In–O", "bonds_made": "4 In–O"}, "atoms_within_3.5_Å_xyz": "H 0.00 0.00 0.00; O -0.10 1.00 -0.08; O 0.43 -1.58 0.30; In -0.05 1.60 2.07; O 2.04 0.94 1.53; In -2.06 1.72 -0.70; In -0.84 -0.14 -2.65; In 2.56 -0.94 0.63; O -2.50 0.75 1.24; O -2.50 -0.90 -1.29; O 2.71 0.40 -1.16; In 1.99 2.25 -0.27; O -0.07 -0.16 3.12; O 0.73 -1.52 -2.67; In -0.04 -2.32 2.23; In -3.02 -1.30 0.88; In 0.90 -3.05 -1.22", "H's_wavenumbers_cm⁻¹": [2836, 1149, 1060], "trapped_electrons'_Kohn–Sham_level_eV": {"r²SCAN": -0.67, "HSE06": -1.19, "DD-PBE0": -1.91, "HISS": -1.64, "HSE06, relaxed": -1.31}, "formation_energy_eV": {"r²SCAN": 0.58, "HSE06": 0.46, "DD-PBE0": 0.13, "HISS": 0.33, "HSE06, relaxed": 0.41}, "of_which_the_images'_correction_in_r²SCAN_eV": 0.09, "to_add_for_a_free_energy_eV": {"for its H, against 0.05 bar of H₂": {"100 °C": 0.43}}, "relaxed_at_+1,_in_r²SCAN_at_the_lower_cutoff": {"over_the_form_given_at_+1_eV": 0.42, "film's_furthest_atom_from_its_first_place_Å": 1.15}}], "level_(+1/−1)_from_the_conduction_edge_eV": {"r²SCAN": 0.4, "HSE06": 0.21, "DD-PBE0": -0.14, "HISS": -0.1, "HSE06, relaxed": 0.16}, "that_level_with_each_form_at_−1_eV": {"searched as H⁻ on metal": {"r²SCAN": 0.56, "HSE06": 0.33, "DD-PBE0": -0.03, "HISS": -0.1, "HSE06, relaxed": 0.29}, "searched as a hydroxyl beside two trapped electrons": {"r²SCAN": 0.4, "HSE06": 0.21, "DD-PBE0": -0.14, "HISS": -0.07, "HSE06, relaxed": 0.16}}, "stable_charge_at_the_conduction_edge,_before_any_hop": {"r²SCAN": "+1", "HSE06": "+1", "DD-PBE0": "−1", "HSE06, relaxed": "+1"}, "those_methods_agree_on_it": false, "notes": ["In the second form at −1, a start whose charge was trapped further off, and so doesn't count as this defect's, lay 0.2 eV lower in the search."], "note_on_the_runs": "A run of rough relaxations has up to four, with the time of all and the steps of the longest.", "run_times": ["rough r²SCAN relaxations of a search, in our DFT code, 59 runs (165 to 166 atoms): 100 to 4,089 s each on 4 vCPUs (AMD EPYC, Intel Xeon).", "relaxations with a learned potential, and not DFT, 2 runs (166 atoms): 6 to 7 s each on one shared H100.", "r²SCAN relaxation and single point, in our DFT code, 4 runs (165 to 166 atoms): 290 to 751 s each on 8 vCPUs (AMD EPYC, Intel Xeon).", "single points in HSE06, DD-PBE0, HISS, with the search for lower states, in our DFT code, 4 runs (165 to 166 atoms): 50 to 73 s each on one H100.", "HSE06 relaxation and single point, in our DFT code, 4 runs (165 to 166 atoms): 24 to 47 s each on one H100.", "r²SCAN force constants by finite differences, in our DFT code, 3 runs (166 atoms): 249 to 1,325 s each on 8 vCPUs (AMD EPYC, Intel Xeon).", "the molecule H₂ in each method, in our DFT code (2 atoms): 44 s on one H200.", "single points in r²SCAN, HSE06, DD-PBE0, HISS, with the search for lower states, in our DFT code (165 atoms): 172 s on one H100.", "single points in HSE06, with the search for lower states, in our DFT code (165 atoms): 47 s on one H100."]}